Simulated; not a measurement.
{"material": "amorphous SiO₂/largely crystalline HfO₂ with an oxide layer of 75% Be and 25% Tb", "family": "dipole layers between amorphous silica and largely crystalline hafnia", "design": {"dopant": "Be", "codopant": "Tb", "share": 25}, "added_cations_1e14_per_cm2": {"Be": 5.44, "Tb": 1.81}, "method": "Learned potentials made this structure. NEP89 quenched the two films, and PET-MAD relaxed them, and then, with every mass set to 25 u, melted the middle of the stack at 5000 K, held it at 3200 K for 4.5 ps, cooled it to 1400 K in 9 ps and then to 100 K, and relaxed it. r²SCAN in our DFT code at 500 eV (PAW, Γ point, dipole correction) then relaxed it for up to 12 steps, towards 0.12 eV/Å. Atoms tagged 0 stayed where the potentials put them, and those tagged 2 moved as one body. The undoped stacks' and crystalline oxides' values were calculated beforehand in our DFT code, with the same PAW files. A threshold shift is the vacuum step of a blank, which is the same stack with a layer of HfO₂, less this stack's. The learned potential is poor for open 4f shells, so it melted Y in place of Tb, and only the DFT relaxation tells the two apart. There Tb is trivalent, with its 4f electrons held in the core, so their levels are left out of the gap.", "check_against_measurements": "This method missed its check: for six elements, differences between mean shifts were 0.32 V off, where 0.25 was allowed and predicting no change gives 0.44. That supports a large change's direction, and not its size. The other quantities are unchecked. No measured shift was compared for Be. No measured shift was compared for Tb.", "limits": "There is no silicon channel, gate metal or fixed charge, and the layer was put at the interface by hand. The potentials have no explicit long-range electrostatics. PET-MAD's energies favour large dipoles more than r²SCAN's do, so it probably exaggerates differences between layers. The slab's free faces can set its gap. The melt's height is fixed by an assumed volume for each oxide, which the added thickness mostly repeats.", "note": "This is one small glass. Its step scatters from glass to glass by 0.6 to 1.2 V, depending on the layer, so only the mean of many is a prediction. A state's shares are as our DFT code divides it among the atoms, and another division would give other shares.", "caution": "Some of these results are doubtful; see the notes after them.", "zero_of_the_shifts": "The blank only adds HfO₂ to HfO₂, which should shift nothing, yet its vacuum step lies 0.26 ± 0.05 V from that of the stack with no layer, for an unknown cause. So the zero of these shifts is unsure by about that much, and those from the blank were mostly more negative than the measured ones. This layer's mean shift is negative from the blank and positive from the stack with no layer, so the calculation doesn't show which way it moves a threshold.", "threshold_shift_of_all_cells_V": {"mean": -0.131, "standard_error": 0.073, "cells": 128, "mean_from_the_stack_with_no_layer": 0.133}, "r2SCAN": {"vacuum_step_hafnia_less_silica_eV": -1.654, "slab_gap_eV": 3.875, "highest_filled_state_shares": {"O": 0.95, "Si": 0.01, "Hf": 0.03, "Tb": 0.0, "Be": 0.0}, "lowest_empty_state_shares": {"O": 0.39, "Si": 0.0, "Hf": 0.61, "Tb": 0.0, "Be": 0.0}, "threshold_shift_V": -0.2, "largest_force_left_eV_per_angstrom": 0.114, "dopants": {"Be": {"effective_coordination_number": 3.22, "oxygen_bond_angstrom": 1.595, "share_of_its_oxygens_on_Si": 0.25, "share_of_its_oxygens_on_Hf": 0.69}, "Tb": {"effective_coordination_number": 4.6, "oxygen_bond_angstrom": 2.237, "share_of_its_oxygens_on_Si": 0.22, "share_of_its_oxygens_on_Hf": 0.78}}, "Si_O_Si_bridges": 43, "oxygens_on_one_Si": 10, "O_O_bonds": 0}, "structure_from_the_learned_potentials": {"cell_angstrom": [10.5, 10.5, 28.0], "elements": "O O O O O O O O O O Si O O Si O Si O Si Si Si O O Si O Si Si O O O O O O O O O Si Si Si Si O O O O Si Si Si Si O O O O O O Si O Si Si Si O Si Si O O O Si O O O O O O O Hf O O Hf O O O Hf Hf O Hf O Hf Hf Hf Hf O Hf O O Hf O O O Hf Hf Hf O O O O O O O O O O O O Hf Hf O Hf Hf O O O Hf O O Hf O O O O O Hf O O O O O O Hf O O Hf O O O O Hf O Tb O Be O O Be Be O Be Be O Be O Tb O O", "tags": "00000010100110011001011100111000000101111111001101010010101110101011111111121122221111221121212211222221111222121122121111112121212212212211222211111111111111111", "positions_angstrom": [[5.554, 1.892, 6.243], [6.562, 4.452, 5.734], [10.26, 9.547, 7.68], [0.335, 1.472, 8.799], [4.855, 10.169, 7.607], [3.696, 0.195, 5.266], [9.771, 4.297, 10.888], [0.95, 10.071, 5.353], [1.508, 8.29, 12.392], [6.982, 8.707, 7.708], [5.445, 3.518, 6.537], [6.419, 4.651, 16.273], [4.303, 0.612, 14.038], [2.313, 3.588, 6.17], [0.058, 5.784, 7.945], [3.369, 7.544, 9.546], [3.788, 3.949, 10.582], [0.138, 5.9, 6.331], [1.889, 1.726, 8.402], [5.976, 6.076, 15.49], [4.656, 7.613, 8.512], [1.887, 7.192, 8.95], [4.108, 0.291, 12.463], [7.536, 3.487, 9.805], [2.177, 0.62, 5.726], [10.296, 10.442, 9.008], [7.639, 4.122, 12.51], [2.561, 0.086, 12.059], [8.909, 2.05, 11.574], [8.821, 9.131, 5.649], [3.919, 3.954, 6.079], [5.776, 3.847, 8.127], [0.394, 7.495, 5.981], [2.238, 0.575, 7.335], [6.264, 9.827, 5.467], [6.412, 9.421, 11.331], [7.304, 8.705, 6.094], [3.16, 2.48, 10.919], [0.574, 6.308, 9.398], [8.978, 5.037, 14.746], [8.919, 0.025, 9.877], [7.16, 5.9, 10.143], [3.164, 8.943, 10.28], [2.998, 5.199, 11.23], [7.601, 5.665, 6.177], [6.919, 4.729, 8.931], [8.777, 0.466, 11.467], [7.448, 8.197, 11.213], [7.612, 5.646, 7.799], [3.782, 6.48, 10.685], [9.173, 5.46, 5.73], [9.683, 10.325, 12.606], [2.057, 3.175, 7.718], [10.387, 9.056, 6.137], [0.792, 9.772, 10.129], [5.102, 0.3, 6.123], [8.297, 6.84, 10.881], [5.566, 8.991, 8.473], [1.436, 5.272, 10.484], [1.891, 9.359, 11.234], [8.415, 3.513, 11.185], [7.103, 7.134, 5.64], [8.764, 6.408, 12.382], [1.957, 2.213, 5.304], [8.062, 5.407, 13.434], [1.336, 4.87, 5.82], [5.844, 9.677, 9.865], [9.746, 7.006, 10.066], [4.371, 1.728, 11.734], [2.88, 5.092, 12.829], [2.951, 1.595, 9.582], [7.215, 0.194, 11.908], [2.804, 1.394, 15.238], [10.04, 8.728, 15.134], [8.274, 6.968, 19.115], [1.276, 7.237, 21.201], [4.341, 1.119, 16.619], [8.214, 4.592, 18.188], [8.276, 5.871, 22.677], [10.026, 4.572, 22.306], [4.778, 1.988, 21.204], [4.778, 5.868, 22.673], [9.903, 5.733, 18.496], [1.81, 0.927, 16.927], [1.011, 2.943, 17.313], [9.771, 0.618, 18.596], [6.524, 9.82, 22.303], [6.529, 4.575, 22.304], [7.601, 10.071, 15.647], [5.078, 3.102, 17.144], [6.525, 8.348, 20.911], [10.273, 4.463, 16.703], [1.275, 1.986, 21.206], [1.35, 7.147, 19.024], [1.275, 8.677, 22.726], [8.274, 0.619, 22.681], [2.857, 7.693, 17.824], [1.321, 8.392, 14.434], [10.024, 9.822, 22.304], [3.027, 3.098, 20.92], [10.026, 3.098, 20.918], [8.273, 8.678, 22.723], [4.78, 3.428, 22.731], [2.387, 8.401, 16.124], [1.461, 0.015, 14.517], [3.801, 9.457, 18.38], [4.908, 7.354, 18.957], [4.773, 0.619, 22.676], [10.026, 8.348, 20.914], [3.026, 8.349, 20.914], [4.18, 3.345, 15.328], [8.276, 7.236, 21.199], [3.004, 4.778, 18.927], [9.894, 6.859, 16.836], [4.775, 7.236, 21.2], [3.027, 4.572, 22.306], [1.139, 1.571, 19.107], [1.277, 5.867, 22.674], [8.092, 1.4, 19.135], [6.643, 5.931, 18.42], [1.172, 6.205, 14.866], [1.022, 4.344, 18.883], [2.851, 4.979, 14.806], [8.272, 2.183, 14.718], [8.277, 3.429, 22.731], [5.066, 4.542, 18.66], [10.023, 5.819, 20.719], [6.821, 2.24, 16.849], [8.276, 1.985, 21.206], [5.032, 1.657, 19.062], [1.276, 3.426, 22.734], [3.019, 0.57, 20.72], [2.951, 5.743, 17.24], [3.026, 5.821, 20.72], [10.022, 0.57, 20.721], [3.208, 0.858, 18.445], [4.776, 8.676, 22.727], [6.523, 0.57, 20.72], [8.376, 3.505, 16.224], [6.485, 9.828, 18.23], [1.273, 0.618, 22.678], [6.528, 5.82, 20.716], [6.529, 3.099, 20.917], [3.025, 9.823, 22.304], [3.057, 3.006, 17.961], [9.662, 0.374, 14.651], [1.691, 2.844, 11.509], [10.292, 5.757, 15.632], [4.42, 6.16, 15.096], [9.743, 1.934, 17.04], [7.594, 9.69, 17.127], [9.67, 8.337, 16.575], [6.777, 6.16, 14.088], [0.693, 3.907, 11.058], [6.535, 0.708, 19.098], [5.072, 9.48, 12.263], [5.289, 8.895, 18.53], [9.19, 9.483, 17.599], [6.342, 1.084, 15.028], [6.408, 7.064, 16.719], [1.698, 3.153, 15.378]]}, "structure_after_r2SCAN": {"cell_angstrom": [10.5, 10.5, 28.0], "elements": "O O O O O O O O O O Si O O Si O Si O Si Si Si O O Si O Si Si O O O O O O O O O Si Si Si Si O O O O Si Si Si Si O O O O O O Si O Si Si Si O Si Si O O O Si O O O O O O O Hf O O Hf O O O Hf Hf O Hf O Hf Hf Hf Hf O Hf O O Hf O O O Hf Hf Hf O O O O O O O O O O O O Hf Hf O Hf Hf O O O Hf O O Hf O O O O O Hf O O O O O O Hf O O Hf O O O O Hf O Tb O Be O O Be Be O Be Be O Be O Tb O O", "tags": "00000010100110011001011100111000000101111111001101010010101110101011111111121122221111221121212211222221111222121122121111112121212212212211222211111111111111111", "positions_angstrom": [[5.554, 1.892, 6.243], [6.562, 4.452, 5.734], [10.26, 9.547, 7.68], [0.335, 1.472, 8.799], [4.855, 10.169, 7.607], [3.696, 0.195, 5.266], [9.771, 4.266, 10.939], [0.95, 10.071, 5.353], [1.465, 8.161, 12.264], [6.982, 8.707, 7.708], [5.445, 3.518, 6.537], [6.194, 4.506, 16.097], [4.128, 0.454, 13.98], [2.313, 3.588, 6.17], [0.058, 5.784, 7.945], [3.369, 7.524, 9.531], [3.792, 3.924, 10.59], [0.138, 5.9, 6.331], [1.889, 1.726, 8.402], [5.77, 5.949, 15.344], [4.656, 7.613, 8.512], [1.879, 7.183, 8.953], [4.032, 0.201, 12.394], [7.604, 3.475, 9.724], [2.177, 0.62, 5.726], [10.296, 10.442, 9.008], [7.528, 4.065, 12.386], [2.484, 0.024, 12.008], [8.894, 2.003, 11.548], [8.821, 9.131, 5.649], [3.919, 3.954, 6.079], [5.776, 3.847, 8.127], [0.394, 7.495, 5.981], [2.238, 0.575, 7.335], [6.264, 9.827, 5.467], [6.394, 9.394, 11.312], [7.304, 8.705, 6.094], [3.156, 2.458, 10.912], [0.568, 6.297, 9.391], [8.749, 4.926, 14.652], [8.898, 0.015, 9.841], [7.113, 5.881, 10.143], [3.166, 8.928, 10.256], [2.974, 5.179, 11.194], [7.601, 5.665, 6.177], [6.919, 4.729, 8.931], [8.743, 0.425, 11.429], [7.439, 8.187, 11.166], [7.612, 5.646, 7.799], [3.772, 6.46, 10.671], [9.173, 5.46, 5.73], [9.652, 10.23, 12.526], [2.057, 3.175, 7.718], [10.387, 9.056, 6.137], [0.772, 9.722, 10.085], [5.102, 0.3, 6.123], [8.267, 6.815, 10.861], [5.566, 8.991, 8.473], [1.427, 5.227, 10.433], [1.856, 9.288, 11.176], [8.414, 3.462, 11.139], [7.103, 7.134, 5.64], [8.666, 6.374, 12.377], [1.957, 2.213, 5.304], [7.884, 5.338, 13.331], [1.336, 4.87, 5.82], [5.838, 9.695, 9.855], [9.727, 6.961, 10.074], [4.332, 1.663, 11.738], [2.769, 5.066, 12.775], [2.955, 1.582, 9.574], [7.186, 0.163, 11.907], [2.575, 1.236, 15.084], [9.837, 8.576, 14.992], [8.03, 6.803, 18.946], [1.02, 7.069, 21.022], [4.103, 0.972, 16.476], [7.974, 4.424, 18.038], [8.02, 5.704, 22.498], [9.77, 4.404, 22.127], [4.522, 1.82, 21.025], [4.522, 5.701, 22.494], [9.671, 5.572, 18.331], [1.569, 0.76, 16.761], [0.772, 2.783, 17.159], [9.523, 0.45, 18.43], [6.268, 9.653, 22.124], [6.273, 4.408, 22.125], [7.43, 9.887, 15.523], [4.838, 2.941, 16.972], [6.268, 8.181, 20.732], [10.047, 4.306, 16.565], [1.019, 1.819, 21.026], [1.085, 7.016, 18.84], [1.019, 8.509, 22.547], [8.018, 0.451, 22.502], [2.617, 7.51, 17.648], [1.106, 8.222, 14.276], [9.768, 9.655, 22.125], [2.771, 2.93, 20.741], [9.77, 2.931, 20.739], [8.017, 8.51, 22.544], [4.523, 3.261, 22.551], [2.205, 8.202, 15.938], [1.282, -0.172, 14.384], [3.557, 9.284, 18.182], [4.656, 7.182, 18.77], [4.516, 0.451, 22.497], [9.77, 8.18, 20.735], [2.77, 8.182, 20.735], [3.929, 3.201, 15.186], [8.019, 7.069, 21.02], [2.77, 4.583, 18.77], [9.649, 6.697, 16.68], [4.519, 7.069, 21.02], [2.771, 4.404, 22.127], [0.879, 1.402, 18.935], [1.021, 5.7, 22.495], [7.842, 1.224, 18.95], [6.413, 5.761, 18.254], [0.924, 6.048, 14.729], [0.788, 4.181, 18.741], [2.63, 4.857, 14.735], [8.068, 2.05, 14.571], [8.021, 3.262, 22.552], [4.824, 4.381, 18.48], [9.767, 5.652, 20.539], [6.59, 2.09, 16.694], [8.02, 1.818, 21.027], [4.793, 1.483, 18.892], [1.019, 3.258, 22.554], [2.762, 0.403, 20.54], [2.665, 5.542, 17.071], [2.77, 5.654, 20.541], [9.766, 0.402, 20.542], [2.968, 0.681, 18.27], [4.52, 8.509, 22.548], [6.267, 0.403, 20.541], [8.144, 3.356, 16.067], [6.239, 9.654, 18.06], [1.017, 0.45, 22.499], [6.272, 5.653, 20.537], [6.273, 2.931, 20.738], [2.768, 9.656, 22.125], [2.816, 2.826, 17.813], [9.508, 0.252, 14.594], [1.687, 2.808, 11.507], [10.059, 5.602, 15.497], [4.203, 6.038, 15.022], [9.511, 1.76, 16.868], [7.374, 9.478, 16.992], [9.438, 8.169, 16.412], [6.552, 6.05, 13.932], [0.692, 3.888, 11.084], [6.28, 0.541, 18.916], [5.044, 9.425, 12.229], [5.036, 8.719, 18.33], [8.975, 9.299, 17.457], [6.167, 0.898, 14.891], [6.226, 6.932, 16.569], [1.456, 2.993, 15.234]]}, "notes_on_the_results": {"known_limit": "Where our DFT code holds a lanthanide's 4f shell in the core, it uses pslibrary's PAW files with an added f projector. That projector was set by agreement with VASP, so a repeat in VASP isn't wholly independent. "}, "run_times": ["melt and quench of 2 cells with the learned potential PET-MAD, 64 runs (161 atoms): 2,638 to 6,477 s each on 4 vCPUs (AMD EPYC, Intel Xeon).", "r²SCAN relaxation in our DFT code, 128 runs (161 atoms): 132 to 972 s each on 16 vCPUs (AMD EPYC, Intel Xeon).", "HSE06 single point in our DFT code, 4 runs (161 atoms): 801 to 875 s each on 16 vCPUs (AMD EPYC, Intel Xeon)."]}